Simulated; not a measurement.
{"formula": "Na2In2SnSe6", "space_group": "C2/m", "property": "electric field gradients and quadrupole couplings", "method": {"name": "r²SCAN+rVV10", "program": "dft", "known_error": "In our tests on 74 crystals, 83 quadrupole couplings of various elements lay typically 10% from the measured ones, and within 25% four times in five, though small ones can be far off."}, "notes": ["The gradients are for atoms at rest. Vzz is the tensor's principal value of largest size. A coupling is the size of eQVzz/h, for the isotope's tabulated quadrupole moment Q (Stone, IAEA, INDC(NDS)-0833, 2021). A site's number counts its element's sites in the structure's order.", "Spin–orbit coupling is left out, which can move the gradients at and beside In and Sn. In our tests it moved some heavy elements' by next to nothing, and Bi's in Bi₂Se₃ by over half.", "The remaining notes are on the crystal's structure and ground state.", "The gap in r²SCAN+rVV10 is typically 20 to 30% too narrow, by our tests."], "structure": {"cell": {"a": 6.79, "b": 11.769, "c": 7.368, "beta": 108.03}, "sites": [["Na", "4g", 0, 0.1663, 0], ["In", "4h", 0, 0.3292, 0.5], ["Sn", "2c", 0, 0, 0.5], ["Se", "4i", 0.2532, 0, 0.2835], ["Se", "8j", 0.2391, 0.1639, 0.7238]], "relaxed_in": "r²SCAN+rVV10", "starting_structure": "a calculated one from the Alexandria database"}, "values": {"sites": {"Na": {"Vzz_1e21_V_per_m2": -0.25, "asymmetry": 0.22, "isotope": "23Na", "quadrupole_coupling_size_MHz": 0.626, "highest_NQR_line_MHz": 0.315}, "In": {"Vzz_1e21_V_per_m2": 1.69, "asymmetry": 0.01, "Vzz_axis": "towards a neighbouring Se", "isotope": "115In", "quadrupole_coupling_size_MHz": 31.5, "highest_NQR_line_MHz": 5.26}, "Sn": {"Vzz_1e21_V_per_m2": -5.07, "asymmetry": 0.03}, "Se1": {"Vzz_1e21_V_per_m2": 13.6, "asymmetry": 0.42}, "Se2": {"Vzz_1e21_V_per_m2": 8.82, "asymmetry": 0.57}}}, "ground_state": {"method": "r²SCAN+rVV10", "program": "dft", "energy_above_hull_meV_per_atom": 9, "magnetic_order": "none"}, "notes_on_the_results": {"notes": ["By Löwdin's projections, In's p orbital along the axis of Vzz holds 0.53 electrons, and the two across it 0.54 each on average. These counts move charge from anions to cations, so they compare only between sites with like neighbours, and to about 0.03 electron. In our tests an imbalance of under 0.2 electron followed the gradient poorly."]}, "run_times": {"this_property": ["r²SCAN+rVV10 single point with electric field gradients (11 atoms, 180 k-points): 21 s on 16 vCPUs (Intel Xeon).", "r²SCAN+rVV10 single point (11 atoms, 180 k-points): 22 s on 16 vCPUs (Intel Xeon).", "Together these used 11 vCPU-minutes."]}}